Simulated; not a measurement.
{"formula": "C10H5ClO3", "space_group": "P-1", "property": "refractive index and optical absorption", "method": {"name": "r²SCAN+rVV10 by independent particles, moved to HSE06's gap, without excitons, local fields, phonons or spin–orbit coupling", "program": "dft", "known_error": "In our tests on three crystals of molecules or rare-gas atoms the refractive index was 6 to 9% too high, partly because their relaxed cells are denser than the measured ones."}, "notes": ["Local fields, which are strong in a molecule or a molecular ion, would lower the index most along its bonds, and can halve the birefringence, though they hardly changed a carbonate's.", "The onsets rest on HSE06's gap, which is too narrow in such crystals, and leave out excitons, which lower a real edge and so take back much of that error, or reverse it. In our two tests, that gap lay 0.3 and 0.4 eV above the measured edge of absorption.", "Coordinates of k are in the reciprocal axes of the conventional cell.", "The remaining notes are on the crystal's structure and ground state.", "In a crystal of molecules, the gap in r²SCAN+rVV10 was typically 35 to 45% narrower than by G₀W₀ in our tests."], "values": {"refractive_index_at_long_wavelengths": 1.88, "electronic_permittivity": 3.52, "refractive_index_at_589_nm": 1.95, "refractive_index_at_589_nm_by_polarisation": {"at 17° from b": 1.55, "at 16° from a": 2.06, "at 15° from c": 2.19}, "birefringence_at_long_wavelengths": 0.545, "birefringence_at_589_nm": 0.636, "abbe_number": 15, "onset_of_direct_absorption_at_1_per_μm_eV": 3.73, "onset_above_band_gap_eV": 0.09, "onset_of_direct_absorption_at_10_per_μm_eV": 3.88, "direct_absorption_at_589_nm_per_μm": 0, "efficiency_of_an_ideal_solar_cell_0.5_μm_thick_by_direct_absorption_percent": 0.5}, "structure": {"cell": {"a": 6.527, "b": 6.77, "c": 10.173, "alpha": 71.17, "beta": 85.38, "gamma": 69.55}, "sites": [["C", "2i", 0.0257, 0.1973, 0.3497], ["C", "2i", 0.0502, 0.2933, 0.6952], ["C", "2i", 0.0713, 0.2623, 0.8437], ["C", "2i", 0.0731, 0.7433, 0.9255], ["C", "2i", 0.1186, 0.7199, 0.07], ["C", "2i", 0.1411, 0.2046, 0.1203], ["C", "2i", 0.1928, 0.171, 0.2574], ["C", "2i", 0.1902, 0.7466, 0.6953], ["C", "2i", 0.2406, 0.7187, 0.8309], ["C", "2i", 0.2713, 0.2202, 0.8987], ["H", "2i", 0.0634, 0.1795, 0.4556], ["H", "2i", 0.1194, 0.6541, 0.3448], ["H", "2i", 0.3608, 0.1271, 0.2908], ["H", "2i", 0.4165, 0.2115, 0.8382], ["H", "2i", 0.4071, 0.6739, 0.8672], ["O", "2i", 0.2054, 0.2637, 0.6198], ["O", "2i", 0.3019, 0.6908, 0.1123], ["O", "2i", 0.3112, 0.1876, 0.0312], ["Cl", "2i", 0.3963, 0.7113, 0.5783]], "relaxed_in": "r²SCAN+rVV10", "starting_structure": "a measured one from the Crystallography Open Database"}, "ground_state": {"method": "r²SCAN+rVV10", "program": "dft", "energy_above_hull_meV_per_atom": 308, "magnetic_order": "none"}, "notes_on_the_results": {"notes": ["Every transition is moved up by 0.88 eV, which makes the least direct gap 3.69 eV, as in HSE06. The band gap in HSE06 is 3.65 eV, and without phonons nothing is absorbed between the two.", "The transition across r²SCAN+rVV10's least direct gap, at a point near k = (0.15, 0.26, −0.01), is forbidden or nearly so: its Kane energy 2|p|²/m is under 0.01 eV. The first transition at that point whose mean Kane energy is 1 eV or more lies 1.22 eV higher.", "Some polarisation reaches 1 per μm at 3.72 eV, and at 3.94 eV all of them do, a spread of 0.22 eV. The first polarisation lies at 33° from c and the last at 10° from b, 83° apart.", "Up to 11 eV, the mean ε₂, smoothed by 0.1 eV, has 5 peaks, of which the lowest in energy and the most prominent are 4.2 at 4.2 eV, 4.3 at 5.4 eV, 2.7 at 6.9 eV and 1.0 at 8.8 eV."]}, "run_times": {"this_property": ["HSE06 single point with band energies (38 atoms, 24 k-points, bands at 6 k-points): 29 s on 16 vCPUs (AMD EPYC).", "r²SCAN+rVV10 single point with independent-particle optics (38 atoms, 48 k-points, 24-point k-mesh for the optics, 165 bands, k·p interpolation between the k-points): 24 s on 16 vCPUs (AMD EPYC).", "r²SCAN+rVV10 single point with independent-particle optics (38 atoms, 48 k-points, 1 k-point for the optics, 55 empty bands): 20 s on 16 vCPUs (AMD EPYC).", "Together these used 19 vCPU-minutes."]}}